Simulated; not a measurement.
{"material": "Tl(0001) on MoC(10−10) (tungsten carbide structure)", "family": "metal films on conducting carbides and nitrides", "design": {"metal": "Tl(0001)", "substrate": "MoC(10-10)"}, "interface": "Tl(0001) on MoC(10−10) (tungsten carbide structure)", "metal_structure": "hcp", "model": "A clean film on a clean face, at 0 K. It is strained to a common cell with at least six of its atoms to a layer, and never to a smaller one or a multiple of that, even where the two lattices match, so it usually meets the face at many different sites. The work of adhesion is the work to part them, or twice the metal's surface energy if that is less. The contact angle follows from it by the Young–Dupré equation.", "method": "r²SCAN+rVV10 with PAW at 450 eV, in the DFT code. The learned potential PET-MAD searched for the face's reconstruction and the film's placing, and DFT relaxed the lowest that it found, with the ceramic's lower half held and the film's outer layers rigid. There is no dipole correction. Each material's crystal and surface energy, and an insulator's band edges, were calculated once beforehand, and aren't among this design's timed runs.", "check_against_measurements": {"summary": "The work of adhesion was compared with published wetting, mostly read at second hand (Samsonov 1980, Xiao 1996, Nicholas 1998, Frage 2002, and others). Nearly all is of liquid drops, whose works were divided by 0.78, the median ratio of the liquids' measured tensions to the calculated surface energies. Only six pairs on these crystals were scored, too few for a verdict. Changes between Ag, Cu, Co and Ni on TiN were 0.89 J/m² off, against 1.68 for predicting none. The one change of substrate was 2.7 J/m² off, against a single doubtful angle for Co on ZrN, so the least change is supported only for a change of metal. On TiN and TiC, Ag, Cu, Co and Sn came out 0.5 to 1.2 J/m² too high. Pairs that reacted in the laboratory or were disputed were left out, though some are allowed here, such as Co on TiC. The angle was not scored, and the height is unchecked. Those six are all on the rock salt structure. Two that were found later, Cu on Mo₂C and Ag on Ti₂SnC, were missed by 0.1 and 0.2 J/m². The second was calculated to wet fully, so its value is just twice silver's surface energy. The other structures are unchecked, as are films of Sb, Bi and compounds.", "properties": {"work of adhesion": {"bar": "missed, with an error in a change of 1.30 J/m² where at most 0.45 was allowed, on 4 independent changes where 8 were needed", "least_change_taken_as_resolved": "1.5 J/m²"}}}, "work_of_adhesion_J_per_m2": 0.94, "work_to_part_J_per_m2": 1.67, "work_to_part_before_sides_relax_J_per_m2": 1.8, "work_to_part_by_PET_MAD_J_per_m2": 1.15, "given_back_as_sides_relax_J_per_m2": {"film": 0.07, "ceramic": 0.07}, "contact_angle_degrees": 0, "metal_surface_energy_J_per_m2": 0.47, "ceramic_surface_energy_mean_of_both_faces_J_per_m2": 3.73, "first_layer_above_highest_ceramic_atom_angstrom": 2.37, "first_layer_to_nearest_ceramic_atom": {"Tl–Mo": {"least_angstrom": 3.31, "mean_angstrom": 3.46, "film_atoms": 8, "film_atoms_near_the_least": 7, "near_means_within_angstrom": 0.35}, "Tl–C": {"least_angstrom": 2.42, "mean_angstrom": 2.51, "film_atoms": 8, "film_atoms_near_the_least": 8, "near_means_within_angstrom": 0.35}}, "in_the_top_angstrom_of_a_cell_of_the_bare_face": "1 C and 1 Mo", "area_angstrom2": 81.8, "film_principal_strains": [0.0085, -0.0383], "angle_as_laid_between_film_shortest_in_plane_bond_and_face_shortest_repeat_degrees": 0.0, "k_mesh": [4, 2, 1], "crystals": ["MoC is indexed in P-6m2, with a = 2.906 Å, c = 2.815 Å, as DFT relaxed it. It started from the Materials Project's entry mp-2305, which PET-MAD relaxed first."], "structure_relaxed_by_PET_MAD": {"cell_angstrom": [[-5.812, 0.0, 0.0], [0.0, -14.074, 0.0], [0.0, 0.0, 30.329]], "elements": ["Mo", "Mo", "Mo", "Mo", "Mo", "Mo", "Mo", "Mo", "Mo", "Mo", "C", "C", "C", "C", "C", "C", "C", "C", "C", "C", "Mo", "Mo", "Mo", "Mo", "Mo", "Mo", "Mo", "Mo", "Mo", "Mo", "C", "C", "C", "C", "C", "C", "C", "C", "C", "C", "Mo", "Mo", "Mo", "Mo", "Mo", "Mo", "Mo", "Mo", "Mo", "Mo", "C", "C", "C", "C", "C", "C", "C", "C", "C", "C", "Mo", "Mo", "Mo", "Mo", "Mo", "Mo", "Mo", "Mo", "Mo", "Mo", "C", "C", "C", "C", "C", "C", "C", "C", "C", "C", "Tl", "Tl", "Tl", "Tl", "Tl", "Tl", "Tl", "Tl", "Tl", "Tl", "Tl", "Tl", "Tl", "Tl", "Tl", "Tl", "Tl", "Tl", "Tl", "Tl", "Tl", "Tl", "Tl", "Tl", "Tl", "Tl", "Tl", "Tl", "Tl", "Tl", "Tl", "Tl"], "positions_angstrom": [[-1.448, -9.851, 5.885], [-4.354, -9.851, 5.885], [-1.448, -7.036, 5.885], [-4.354, -7.036, 5.885], [-1.448, -4.221, 5.885], [-4.354, -4.221, 5.885], [-1.448, -1.406, 5.885], [-4.354, -1.406, 5.885], [-1.448, -12.666, 5.885], [-4.354, -12.666, 5.885], [-2.902, -8.444, 5.5], [-5.808, -8.444, 5.5], [-2.902, -5.629, 5.5], [-5.808, -5.629, 5.5], [-2.902, -2.814, 5.5], [-5.808, -2.814, 5.5], [-2.902, -14.073, 5.5], [-5.808, -14.073, 5.5], [-2.902, -11.258, 5.5], [-5.808, -11.258, 5.5], [-5.812, -11.26, 8.004], [-2.906, -11.26, 8.004], [-5.812, -8.445, 8.004], [-2.906, -8.445, 8.004], [-5.812, -5.63, 8.004], [-2.906, -5.63, 8.004], [-5.812, -2.815, 8.004], [-2.906, -2.815, 8.004], [-5.812, -0.0, 8.004], [-2.906, -0.0, 8.004], [-1.453, -9.852, 8.832], [-4.359, -9.852, 8.832], [-1.453, -7.037, 8.832], [-4.359, -7.037, 8.832], [-1.453, -4.222, 8.832], [-4.359, -4.222, 8.832], [-1.453, -1.408, 8.832], [-4.359, -1.408, 8.832], [-1.453, -12.667, 8.832], [-4.359, -12.667, 8.832], [-1.454, -11.26, 10.509], [-4.36, -11.26, 10.508], [-1.454, -8.445, 10.511], [-4.36, -8.445, 10.507], [-1.454, -5.631, 10.509], [-4.36, -5.63, 10.507], [-1.454, -2.815, 10.507], [-4.36, -2.815, 10.51], [-1.454, -0.001, 10.507], [-4.36, -0.001, 10.511], [-2.908, -9.856, 11.348], [-0.001, -9.856, 11.349], [-2.908, -7.043, 11.348], [-0.0, -7.044, 11.349], [-2.907, -4.227, 11.345], [-0.001, -4.228, 11.345], [-2.906, -1.412, 11.349], [-0.002, -1.412, 11.348], [-2.907, -12.673, 11.347], [-0.002, -12.672, 11.346], [-0.002, -11.263, 13.034], [-2.907, -11.262, 13.034], [-0.003, -8.448, 13.042], [-2.906, -8.447, 13.041], [-0.003, -5.633, 13.034], [-2.906, -5.634, 13.034], [-0.001, -2.817, 13.035], [-2.908, -2.818, 13.036], [-0.001, -14.079, 13.038], [-2.909, -14.078, 13.039], [-1.456, -9.864, 13.759], [-4.362, -9.858, 13.759], [-1.456, -7.039, 13.768], [-4.361, -7.042, 13.762], [-1.455, -4.222, 13.744], [-4.362, -4.235, 13.741], [-1.456, -1.414, 13.765], [-4.362, -1.415, 13.772], [-1.456, -12.677, 13.751], [-4.362, -12.667, 13.745], [-7.308, -11.999, 16.098], [-4.41, -10.279, 16.147], [-7.304, -15.545, 16.178], [-4.395, -13.809, 16.02], [-7.318, -19.103, 16.076], [-4.402, -17.272, 16.028], [-7.316, -22.58, 15.994], [-4.42, -20.832, 16.162], [-4.539, -12.027, 19.186], [-7.446, -10.259, 19.155], [-4.543, -15.542, 19.139], [-7.446, -13.78, 19.206], [-4.544, -19.054, 19.177], [-7.447, -17.304, 19.206], [-4.54, -22.578, 19.224], [-7.451, -20.821, 19.151], [-8.256, -12.015, 22.07], [-5.35, -10.256, 22.07], [-8.256, -15.534, 22.07], [-5.35, -13.774, 22.07], [-8.256, -19.052, 22.07], [-5.35, -17.293, 22.07], [-8.256, -22.571, 22.07], [-5.35, -20.811, 22.07], [-4.382, -12.015, 24.829], [-7.288, -10.256, 24.829], [-4.382, -15.534, 24.829], [-7.288, -13.774, 24.829], [-4.382, -19.052, 24.829], [-7.288, -17.293, 24.829], [-4.382, -22.571, 24.829], [-7.288, -20.811, 24.829]]}, "structure_relaxed_by_DFT": {"cell_angstrom": [[-5.812, 0.0, 0.0], [0.0, -14.074, 0.0], [0.0, 0.0, 30.329]], "elements": ["Mo", "Mo", "Mo", "Mo", "Mo", "Mo", "Mo", "Mo", "Mo", "Mo", "C", "C", "C", "C", "C", "C", "C", "C", "C", "C", "Mo", "Mo", "Mo", "Mo", "Mo", "Mo", "Mo", "Mo", "Mo", "Mo", "C", "C", "C", "C", "C", "C", "C", "C", "C", "C", "Mo", "Mo", "Mo", "Mo", "Mo", "Mo", "Mo", "Mo", "Mo", "Mo", "C", "C", "C", "C", "C", "C", "C", "C", "C", "C", "Mo", "Mo", "Mo", "Mo", "Mo", "Mo", "Mo", "Mo", "Mo", "Mo", "C", "C", "C", "C", "C", "C", "C", "C", "C", "C", "Tl", "Tl", "Tl", "Tl", "Tl", "Tl", "Tl", "Tl", "Tl", "Tl", "Tl", "Tl", "Tl", "Tl", "Tl", "Tl", "Tl", "Tl", "Tl", "Tl", "Tl", "Tl", "Tl", "Tl", "Tl", "Tl", "Tl", "Tl", "Tl", "Tl", "Tl", "Tl"], "positions_angstrom": [[-1.448, -9.851, 5.885], [-4.354, -9.851, 5.885], [-1.448, -7.036, 5.885], [-4.354, -7.036, 5.885], [-1.448, -4.221, 5.885], [-4.354, -4.221, 5.885], [-1.448, -1.406, 5.885], [-4.354, -1.406, 5.885], [-1.448, -12.666, 5.885], [-4.354, -12.666, 5.885], [-2.902, -8.444, 5.5], [-5.808, -8.444, 5.5], [-2.902, -5.629, 5.5], [-5.808, -5.629, 5.5], [-2.902, -2.814, 5.5], [-5.808, -2.814, 5.5], [-2.902, -14.073, 5.5], [-5.808, -14.073, 5.5], [-2.902, -11.258, 5.5], [-5.808, -11.258, 5.5], [-5.812, -11.26, 8.004], [-2.906, -11.26, 8.004], [-5.812, -8.445, 8.004], [-2.906, -8.445, 8.004], [-5.812, -5.63, 8.004], [-2.906, -5.63, 8.004], [-5.812, -2.815, 8.004], [-2.906, -2.815, 8.004], [-5.812, -0.0, 8.004], [-2.906, -0.0, 8.004], [-1.453, -9.852, 8.832], [-4.359, -9.852, 8.832], [-1.453, -7.037, 8.832], [-4.359, -7.037, 8.832], [-1.453, -4.222, 8.832], [-4.359, -4.222, 8.832], [-1.453, -1.408, 8.832], [-4.359, -1.408, 8.832], [-1.453, -12.667, 8.832], [-4.359, -12.667, 8.832], [-1.452, -11.26, 10.524], [-4.358, -11.26, 10.524], [-1.452, -8.445, 10.524], [-4.358, -8.445, 10.525], [-1.452, -5.63, 10.524], [-4.358, -5.63, 10.524], [-1.452, -2.815, 10.525], [-4.358, -2.815, 10.524], [-1.452, -0.0, 10.525], [-4.358, -0.0, 10.524], [-2.905, -9.852, 11.356], [-0.001, -9.853, 11.355], [-2.905, -7.037, 11.356], [-0.001, -7.037, 11.356], [-2.906, -4.223, 11.356], [0.001, -4.222, 11.356], [-2.908, -1.408, 11.356], [0.002, -1.408, 11.356], [-2.907, -12.667, 11.355], [0.001, -12.667, 11.356], [-0.001, -11.26, 13.043], [-2.908, -11.26, 13.043], [0.001, -8.445, 13.042], [-2.911, -8.445, 13.042], [-0.0, -5.63, 13.043], [-2.909, -5.63, 13.043], [-0.004, -2.815, 13.043], [-2.906, -2.815, 13.043], [-0.004, -14.075, 13.042], [-2.906, -14.075, 13.042], [-1.452, -9.85, 13.708], [-4.358, -9.854, 13.712], [-1.452, -7.04, 13.708], [-4.358, -7.038, 13.715], [-1.452, -4.225, 13.708], [-4.357, -4.22, 13.71], [-1.452, -1.408, 13.718], [-4.358, -1.407, 13.71], [-1.452, -12.666, 13.708], [-4.357, -12.67, 13.709], [-7.255, -12.018, 16.096], [-4.344, -10.271, 16.122], [-7.254, -15.545, 16.141], [-4.355, -13.8, 16.031], [-7.255, -19.07, 16.082], [-4.353, -17.291, 16.048], [-7.257, -22.576, 16.014], [-4.342, -20.819, 16.132], [-4.617, -12.03, 19.117], [-7.523, -10.253, 19.118], [-4.615, -15.538, 19.116], [-7.527, -13.776, 19.094], [-4.618, -19.05, 19.112], [-7.526, -17.305, 19.1], [-4.624, -22.578, 19.088], [-7.522, -20.824, 19.119], [-8.236, -12.019, 21.892], [-5.33, -10.26, 21.892], [-8.236, -15.538, 21.892], [-5.33, -13.779, 21.892], [-8.236, -19.057, 21.892], [-5.33, -17.297, 21.892], [-8.236, -22.575, 21.892], [-5.33, -20.816, 21.892], [-4.362, -12.019, 24.65], [-7.267, -10.26, 24.65], [-4.362, -15.538, 24.65], [-7.267, -13.779, 24.65], [-4.362, -19.057, 24.65], [-7.267, -17.297, 24.65], [-4.362, -22.575, 24.65], [-7.267, -20.816, 24.65]]}, "work_of_adhesion_is_capped": "The calculated work to part is larger than the metal's own work of cohesion, so the work of adhesion is the latter. The work to part is the interface's, and a margin of under about 0.1 J/m² doesn't settle which would break first.", "run_times": ["search of a film's placings with PET-MAD (112 atoms): 63 s on 16 vCPUs (AMD EPYC).", "r²SCAN+rVV10 relaxation of a slab, 5 runs (32 to 112 atoms): 44 to 185 s each on 16 vCPUs (AMD EPYC, Intel Xeon)."]}